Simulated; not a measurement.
{"title": "ZnF₂ leaving (*F)₂(*O)₂(*OH)Zn, on bare amorphous InGaZnO₄ (after 2 HF)", "sort": "desorption of a product", "process": "chemical etching, by neutral molecules or atoms in a vacuum, with no ions, light or solvent", "equation": "(*F)₂(*O)₂(*OH)Zn → the surface without it + ZnF₂(g)", "notation": "A star marks an atom that is bound to the rest of the solid, a dot a dangling bond, and (g) one molecule or atom in the gas.", "surface": "bare amorphous InGaZnO₄. The surface had already been through *Zn + *O + HF(g) → *Zn–F + *O–H. Then came *ZnF + *O + HF(g) → *ZnF–F + *O–H. Each earlier step gave the lowest such product that a search found, whatever its barrier.", "series": [{"series": "A surface atom desorbs with its end groups (the earlier steps: 2 × HF on one cation; what leaves with it: F₂)", "what_changes": "the surface and its site", "here": "bare amorphous InGaZnO₄; Zn"}, {"series": "A surface atom desorbs with its end groups (the surface: bare amorphous InGaZnO₄; the earlier steps: 2 × HX on one Zn; what leaves with it: X₂; the atom: Zn)", "what_changes": "the halogen X", "here": "F"}], "method": {"slab": "The slab was cut from a glass that the learned potential PET-MAD-S 1.6 quenched from the melt, and that r²SCAN+rVV10 relaxed to zero stress. Its lower part is held, and carries three split water molecules. That potential placed the water, and annealed the slab, and r²SCAN+rVV10 then chose among several forms. For this record DFT relaxed all but the 49 held atoms of the slab's 97 (Ga₁₂In₁₂Zn₁₂H₈O₅₁F₂), in a periodic cell of 10.83 by 10.76 Å at 88° (1.16 nm²) that is 25 Å high.", "dft": "Plane-wave PAW DFT, with a cutoff of 570 eV (around which the plane waves fade out), the Γ point alone, Gaussian smearing of 0.01 eV and a dipole correction. Each gas is one molecule in a box, at the same cutoff. Structures were converged on r²SCAN+rVV10's own forces, to 0.03 eV/Å unless a doubt says otherwise, by our optimiser, in which a learned potential only chooses the next point. Each energy is then a single point with a search for lower electronic states, magnetic ones included. The values in HSE06-D3(BJ), rev-vdW-DF2, RPBE and ωB97M-V are such single points on r²SCAN+rVV10's structures, and not those methods' own minima or saddles. RPBE has no dispersion term, so can put a state that dispersion binds, as it does a large adsorbed molecule, far too high.", "search": "Paths were searched with the potential PET-MAD (PET-MAD-S 1.6, learned from r²SCAN without spin), with D3(BJ) added. From 1 choice of reacting atoms it relaxed 99 poses with the bonds half made, tried to climb from 8 of them to saddles, and drove the bonds from 10 other starts, and found 11 paths, repeats included. 6 of the lowest paths were then tried in DFT. The record gives the lowest, preferring those without side reactions. Each saddle has a negative curvature in DFT, and was followed down on both sides. A lower path, or another reaction altogether, may exist. Beside those counts, a second search from 25 new starts, with another learned potential, offered DFT two further paths. The lowest product was also sought by a second search, from new starts.", "zero_point_terms": "They are harmonic, from the vibrations of 10 atoms at and around the reacting bonds, with all the others held.", "warnings": "The optimiser's points go through the program's interface for dynamics, which can warn of a trajectory's energy whenever the search jumps to an unrelated structure. A real change of electronic state at a given structure shows against its single point, and is then listed as a doubt."}, "known_errors": ["This sort of step hasn't been checked against measurements. Where 17 saddles from the same search were set against experiments, mostly for small molecules on silicon and metals, r²SCAN+rVV10's energy from the gas was off by 0.38 eV on average (70% of their mean size), and too low in 16.", "In a random 44 steps with a whole barrier, a harder search from another seed moved that by a mean 0.04 eV (3%), and lowered no highest saddle by over 0.05 eV, but in two it found only a barrier 0.3 or 0.5 eV (5 or 48%) higher. Of eight with a partial or stray path, it lowered one by 1.05 eV (75% of those barriers' mean). Of 11 with no barrier, it gave a saddle in one. ", "Energies are electronic ones, extrapolated to no smearing, with no zero-point, thermal or entropy terms and no spin–orbit coupling. They hold for this slab and coverage, and the slab's size wasn't varied for this case.", "A surface that earlier steps prepared may not be in its lowest form. "], "doubts": ["This is one patch of 1.2 nm² of one glass, whose sites differ from each other and from other patches'.", "Some of these results are doubtful; see the notes after them."], "reacting_bonds": {"mechanism_searched": "The reacting Zn atom and its F₂ are drawn away from every atom that holds them. They may rest on others before they desorb.", "site_and_mechanism": "directly", "bonds_to_break": ["Zn62–O68", "Zn62–O74", "Zn62–O80", "F94–Zn73", "F96–In59", "F96–In64"]}, "outcome": "Two saddles were found on the path. After that the atoms had to be dragged into the product's bonding, and fell out of it when they were let go, so the path's end is no minimum. The path's end lies 0.27 eV above saddle 2, so the whole step needs more than its barrier. The step's largest rise is from the surface before the step to the products apart.", "values": [{"quantity": "barrier, for a part of the step", "definition": "The energy of saddle 2 less that of the surface before the step. It's the path's largest rise from a minimum to a later saddle.", "eV": {"r²SCAN+rVV10": 1.12, "HSE06-D3(BJ)": 1.24, "rev-vdW-DF2": 1.04, "RPBE": 1.22, "ωB97M-V": 1.2}, "agreement": "The slab's 4 methods with dispersion span 0.20 eV, or 18% of r²SCAN+rVV10's value.", "zero_point_term_to_add_eV": {"r²SCAN+rVV10": -0.03}}, {"quantity": "largest rise", "definition": "Each method's own largest rise from one state to a later one, between the reactants and the products, among the states that it calculated. In r²SCAN+rVV10 it's from the surface before the step to the products apart.", "eV": {"r²SCAN+rVV10": 3.05, "HSE06-D3(BJ)": 2.82, "rev-vdW-DF2": 2.36, "RPBE": 1.42, "ωB97M-V": 2.99}, "agreement": "The slab's 4 methods with dispersion span 0.69 eV, or 23% of r²SCAN+rVV10's value.", "zero_point_term_to_add_eV": {"r²SCAN+rVV10": -0.03}}, {"quantity": "reaction energy", "definition": "The energy of the products apart less that of the surface before the step. It's negative where the step releases energy. The surface after is the lowest of 2 relaxed forms.", "eV": {"r²SCAN+rVV10": 3.05, "HSE06-D3(BJ)": 2.82, "rev-vdW-DF2": 2.36, "RPBE": 1.42, "ωB97M-V": 2.99}, "agreement": "The slab's 4 methods with dispersion agree on the sign, and span 0.69 eV, or 23% of r²SCAN+rVV10's value. RPBE, without dispersion, has the same sign as r²SCAN+rVV10.", "zero_point_term_to_add_eV": {"r²SCAN+rVV10": -0.03}}], "notes": ["Where two minima follow each other on the path, the saddle between them wasn't located. They can differ in conformation or in bonding.", "A separate search over sites and conformers found no product of this equation alone that lies more than 0.05 eV below this path's.", "No rate is given, since the barrier or the vibrations that were calculated don't support one."], "states": {"about": "All of these are r²SCAN+rVV10's, unless a key names another method. An atom's number is its place in the cell, and a bonded neighbour is any atom within about 1.3 times the sum of the covalent radii, which at a saddle can be a mere contact. Energies count from the surface before the step, with any arriving gas far away. An imaginary wavenumber is from DFT's curvature along a direction that the optimiser's model gave, so its size is a lower limit. Stiff vibrations are the harmonic ones above 1300 cm⁻¹, of the atoms around the reacting bonds alone. A slab's gap and edges are those of the whole thin slab at its k-points, surface states and underside included, so they aren't the material's own. Where a molecule has no bound empty level, its LUMO is a state of its box. The dipole is the whole cell's, and is positive where its positive end is on top.", "in_order": [{"state": "the surface before the step", "is": "a minimum", "energy_eV": 0.0, "lengths_Å": {"Zn62–O68": 2.13, "Zn62–O74": 2.0, "Zn62–O80": 2.11, "F94–Zn73": 2.03, "F96–In59": 2.18, "F96–In64": 2.39}, "stiff_vibrations_per_cm": [3031], "bonded_neighbours_Å": {"In59": "O47 2.04, O54 2.16, O77 2.17, O71 2.25, O55 2.32, F96 2.18", "Zn62": "F94 1.92, F96 2.12, O74 2.00, O80 2.11, O68 2.13", "In64": "O52 2.07, O56 2.08, O50 2.12, O68 2.13, F96 2.39", "O68": "Zn75 1.97, Zn62 2.13, In64 2.13, In63 2.13", "Zn73": "O69 1.89, O61 1.92, O80 2.04, F94 2.03", "O74": "H95 1.00, Ga70 1.88, Zn62 2.00", "O80": "Ga45 1.81, Zn73 2.04, Zn75 2.07, Zn62 2.11", "F94": "Zn62 1.92, Zn73 2.03", "F96": "Zn62 2.12, In59 2.18, In64 2.39"}, "bader_charges_e": {"In59": 2.02, "Zn62": 1.41, "In64": 1.94, "O68": -1.28, "Zn73": 1.36, "O74": -1.28, "O80": -1.29, "F94": -0.76, "F96": -0.8}, "gap_eV": {"r²SCAN+rVV10": 1.7, "HSE06-D3(BJ)": 2.83}, "band_edges_from_the_vacuum_eV": {"r²SCAN+rVV10": {"highest_filled": -7.12, "lowest_empty": -5.42}, "HSE06-D3(BJ)": {"highest_filled": -7.99, "lowest_empty": -5.15}}, "dipole_e_Å": -1.31, "angles_deg": {"Zn62–O74–Ga70": 127}}, {"state": "the path's start", "is": "a minimum", "energy_eV": 0.0, "lengths_Å": {"Zn62–O68": 2.13, "Zn62–O74": 2.0, "Zn62–O80": 2.11, "F94–Zn73": 2.03, "F96–In59": 2.18, "F96–In64": 2.39}}, {"state": "saddle 1", "is": "a saddle", "energy_eV": 0.65, "lengths_Å": {"Zn62–O68": 2.13, "Zn62–O74": 1.99, "Zn62–O80": 2.07, "F94–Zn73": 3.4, "F96–In59": 2.19, "F96–In64": 2.42}, "imaginary_wavenumber_per_cm": 88, "stiff_vibrations_per_cm": [1304, 2973], "bonded_neighbours_Å": {"In59": "O47 2.04, O54 2.17, O77 2.17, O71 2.26, O55 2.31, F96 2.19", "Zn62": "F94 1.95, F96 2.18, O74 1.99, O80 2.07, O68 2.13", "In64": "O68 2.05, O56 2.07, O52 2.08, O50 2.13, F96 2.42", "O68": "Zn75 1.95, Zn62 2.13, In64 2.05, In63 2.10", "Zn73": "O61 1.83, O69 1.84, O80 2.04", "O74": "H95 1.00, Ga70 1.88, Zn62 1.99", "O80": "Ga45 1.87, Zn73 2.04, Zn62 2.07, Zn75 2.12", "F94": "Zn62 1.95", "F96": "Zn62 2.18, In59 2.19, In64 2.42"}, "bader_charges_e": {"In59": 2.02, "Zn62": 1.39, "In64": 1.95, "O68": -1.28, "Zn73": 1.28, "O74": -1.28, "O80": -1.29, "F94": -0.78, "F96": -0.8}, "gap_eV": {"r²SCAN+rVV10": 1.9, "HSE06-D3(BJ)": 3.04}, "dipole_e_Å": -1.29}, {"state": "intermediate 1", "is": "a minimum", "energy_eV": 0.62, "lengths_Å": {"Zn62–O68": 2.09, "Zn62–O74": 1.98, "Zn62–O80": 2.06, "F94–Zn73": 3.72, "F96–In59": 2.19, "F96–In64": 2.43}, "other_bonds_since_the_reactants": "In63–F94 formed, and In63–O72 parted"}, {"state": "intermediate 2", "is": "a minimum", "energy_eV": 0.94, "lengths_Å": {"Zn62–O68": 2.15, "Zn62–O74": 1.97, "Zn62–O80": 1.98, "F94–Zn73": 3.8, "F96–In59": 2.3, "F96–In64": 3.45}, "other_bonds_since_the_reactants": "Ga45–O67, In63–F94 and Ga83–F96 formed, and In63–O72 parted"}, {"state": "saddle 2", "is": "a saddle", "energy_eV": 1.12, "lengths_Å": {"Zn62–O68": 2.33, "Zn62–O74": 2.05, "Zn62–O80": 2.01, "F94–Zn73": 3.85, "F96–In59": 3.18, "F96–In64": 3.81}, "imaginary_wavenumber_per_cm": 70, "stiff_vibrations_per_cm": [1403, 2406], "bonded_neighbours_Å": {"In59": "O47 2.02, O54 2.10, O77 2.16, O71 2.21, O55 2.31", "Zn62": "F94 1.96, F96 1.98, O80 2.01, O74 2.05, In64 3.03", "In64": "O68 2.08, O50 2.09, O56 2.10, O52 2.13, Zn62 3.03", "O68": "Zn75 1.93, In64 2.08, In63 2.09", "Zn73": "O61 1.83, O69 1.84, O80 2.03", "O74": "H95 1.03, Ga70 1.90, Zn62 2.05", "O80": "Ga45 1.90, Zn62 2.01, Zn73 2.03, Zn75 2.04", "F94": "Zn62 1.96, In63 2.27", "F96": "Ga83 1.96, Zn62 1.98"}, "bader_charges_e": {"In59": 1.93, "Zn62": 1.41, "In64": 1.92, "O68": -1.28, "Zn73": 1.27, "O74": -1.31, "O80": -1.3, "F94": -0.77, "F96": -0.8}, "gap_eV": {"r²SCAN+rVV10": 1.83, "HSE06-D3(BJ)": 2.98}, "dipole_e_Å": -1.16, "other_bonds_since_the_reactants": "Ga45–O67, In63–F94 and Ga83–F96 formed, and In63–O72 parted"}, {"state": "intermediate 3", "is": "a minimum", "energy_eV": 0.38, "lengths_Å": {"Zn62–O68": 3.02, "Zn62–O74": 1.93, "Zn62–O80": 2.0, "F94–Zn73": 3.92, "F96–In59": 4.34, "F96–In64": 4.74}, "other_bonds_since_the_reactants": "Ga45–O67, Ga51–O68, In63–F94, In64–O74, O82–H95 and Ga83–F96 formed, and O74–H95 parted"}, {"state": "the path's end", "is": "no minimum, but the point to which the atoms were dragged", "energy_eV": 1.38, "lengths_Å": {"Zn62–O68": 3.17, "Zn62–O74": 2.33, "Zn62–O80": 3.01, "F94–Zn73": 4.4, "F96–In59": 4.5, "F96–In64": 4.72}, "other_bonds_since_the_reactants": "In63–F94, In64–O74 and O82–H95 formed, and O74–H95 parted"}, {"state": "the surface after the step", "is": "a minimum", "stiff_vibrations_per_cm": [3411], "bonded_neighbours_Å": {"In59": "O47 2.01, O54 2.12, O77 2.14, O71 2.17, O55 2.24", "In64": "O68 2.10, O52 2.11, O50 2.15, O56 2.17, O74 2.32", "O68": "Zn75 1.89, In63 2.06, In64 2.10", "Zn73": "O61 1.85, O69 1.86, O80 1.96", "O74": "H95 0.98, Ga70 1.89, In64 2.32", "O80": "Ga45 1.80, Zn73 1.96, Zn75 2.00"}, "bader_charges_e": {"In59": 1.96, "In64": 1.94, "O68": -1.28, "Zn73": 1.27, "O74": -1.29, "O80": -1.29}, "gap_eV": {"r²SCAN+rVV10": 1.71, "HSE06-D3(BJ)": 2.82}, "band_edges_from_the_vacuum_eV": {"r²SCAN+rVV10": {"highest_filled": -6.86, "lowest_empty": -5.15}, "HSE06-D3(BJ)": {"highest_filled": -7.69, "lowest_empty": -4.87}}, "dipole_e_Å": -1.11, "other_bonds_since_the_reactants": "In64–O74 formed"}, {"state": "the leaving gas", "is": "a molecule of ZnF₂", "bonded_neighbours_Å": {"Zn62": "F94 1.71, F96 1.71", "F94": "Zn62 1.71", "F96": "Zn62 1.71"}, "bader_charges_e": {"Zn62": 1.36, "F94": -0.68, "F96": -0.68}, "homo_lumo_gap_eV": {"r²SCAN+rVV10": 6.46, "HSE06-D3(BJ)": 7.92}}]}, "structures": {"about": "Positions in Å of the reacting groups and the atoms that hold them, with the vacuum along +z. The minima and saddles are r²SCAN+rVV10's. The slab is periodic in its plane, so two bonded atoms may be printed a cell apart.", "the path's start": "Ga45 9.87 -1.55 13.12; O47 6.54 0.06 12.03; O50 12.29 2.52 12.51; O52 10.08 0.19 12.43; O54 4.32 1.76 13.81; O55 6.47 2.80 11.96; O56 8.99 3.46 13.56; In59 6.42 1.25 13.68; O61 12.98 -1.88 15.77; Zn62 9.75 0.54 15.98; In63 12.52 3.10 16.08; In64 10.44 1.97 13.42; O68 11.49 1.46 15.19; O69 10.05 -3.72 16.57; Ga70 8.14 3.53 15.26; O71 6.19 -0.05 15.50; Zn73 11.17 -2.22 16.31; O74 8.99 2.34 16.43; Zn75 12.26 -0.33 14.87; O77 6.43 2.97 14.99; O80 10.34 -1.11 14.81; Ga83 6.42 -1.88 15.62; F94 10.44 -0.63 17.34; H95 9.69 2.87 16.92; F96 8.48 0.96 14.33", "saddle 1": "Ga45 9.87 -1.54 13.19; O47 6.55 0.07 12.03; O50 12.29 2.46 12.35; O52 10.10 0.16 12.43; O54 4.31 1.73 13.81; O55 6.47 2.80 11.96; O56 8.95 3.46 13.52; In59 6.42 1.25 13.68; O61 13.09 -1.89 15.71; Zn62 9.93 0.66 15.92; In63 12.46 2.83 16.29; In64 10.42 2.03 13.27; O68 11.58 1.53 14.89; O69 10.16 -3.80 16.48; Ga70 8.12 3.52 15.24; O71 6.25 -0.04 15.52; Zn73 11.40 -2.56 15.94; O74 8.99 2.34 16.41; Zn75 12.33 -0.27 14.97; O77 6.40 2.97 15.00; O80 10.39 -1.10 14.94; Ga83 6.54 -1.85 15.61; F94 11.42 0.60 17.18; H95 9.66 2.87 16.94; F96 8.50 0.97 14.30", "saddle 2": "Ga45 9.85 -1.62 13.27; O47 6.57 0.08 12.06; O50 12.26 2.42 12.30; O52 9.93 0.19 12.54; O54 4.22 1.90 13.79; O55 6.47 2.80 11.96; O56 8.92 3.33 13.34; In59 6.21 1.25 13.66; O61 13.37 -2.02 15.70; Zn62 10.15 0.39 15.96; In63 12.58 2.62 16.40; In64 10.55 2.02 13.44; O68 11.94 1.37 14.84; O69 10.37 -3.90 16.40; Ga70 8.16 3.56 15.06; O71 5.80 -0.03 15.41; Zn73 11.69 -2.74 15.86; O74 9.37 2.27 15.76; Zn75 12.61 -0.44 14.89; O77 6.44 2.94 15.00; O80 10.72 -1.22 14.91; Ga83 6.93 -1.58 15.52; F94 11.51 0.82 17.30; H95 9.97 2.80 16.41; F96 8.29 -0.18 15.59", "the surface after the step": "Ga45 9.92 -1.55 13.11; O47 6.55 0.07 12.01; O50 12.27 2.44 12.45; O52 9.93 0.25 12.52; O54 4.31 1.75 13.88; O55 6.47 2.80 11.96; O56 8.99 3.38 13.34; In59 6.35 1.28 13.61; O61 13.20 -2.02 15.73; In63 12.75 3.03 16.14; In64 10.56 1.92 13.66; O68 12.06 1.43 15.04; O69 10.25 -3.93 16.56; Ga70 8.19 3.56 15.03; O71 7.09 0.03 15.22; Zn73 11.51 -2.78 15.81; O74 9.22 2.06 15.55; Zn75 12.34 -0.43 14.96; O77 6.49 2.96 14.92; O80 10.60 -1.40 14.77; Ga83 6.84 -1.79 15.53; H95 9.83 2.30 16.28"}, "notes_on_the_results": {"doubts": ["F96–In64 parted between intermediate 1 and intermediate 2, where no saddle was located, so the saddles given are those of other parts of the step.", "By intermediate 3, O74–H95 parted too. The equation doesn't show that, and the energies include it."]}, "run_times": ["search for the lowest product with the learned potential PET-MAD and D3(BJ), 3 runs (95 to 97 atoms): 211 to 475 s each on 16 vCPUs (AMD EPYC).", "r²SCAN+rVV10 relaxation, with the learned potential PET-MAD choosing the steps, 11 runs (93 to 97 atoms): 27 to 79 s each on 16 vCPUs (AMD EPYC, Intel Xeon).", "r²SCAN+rVV10 single point, with a search for lower electronic states, 19 runs (93 to 97 atoms): 40 to 156 s each on 16 vCPUs (AMD EPYC, Intel Xeon).", "r²SCAN+rVV10 relaxation of a molecule in the DFT code, with the learned potential PET-MAD choosing the steps, 2 runs (2 to 3 atoms): 11 to 21 s each on 8 vCPUs (AMD EPYC).", "r²SCAN+rVV10 single point of a molecule in the DFT code, with a search for lower electronic states, 2 runs (2 to 3 atoms): 17 to 18 s each on 8 vCPUs (AMD EPYC).", "relaxations with the learned potential PET-MAD and D3(BJ) (97 atoms): 173 s on 8 vCPUs (Intel Xeon).", "search for the step's paths with the learned potential PET-MAD and D3(BJ) (97 atoms): 2,015 s on 16 vCPUs (AMD EPYC).", "starts for a second search with the learned potential PET-MAD and D3(BJ) (97 atoms): 163 s on 8 vCPUs (AMD EPYC).", "searches for saddles and their ends with a learned potential, and not DFT (97 atoms): 103 s on one shared H100.", "single points on a second search's paths with the learned potential PET-MAD and D3(BJ) (97 atoms): 87 s on 4 vCPUs (Intel Xeon).", "r²SCAN+rVV10 search for saddles and their ends in the DFT code, with the learned potential PET-MAD choosing the steps (97 atoms): 2,493 s on 16 vCPUs (AMD EPYC).", "first guesses at the step's saddles with the learned potential PET-MAD and D3(BJ) (97 atoms): 229 s on 16 vCPUs (AMD EPYC).", "relaxations with a learned potential, and not DFT (94 atoms): 20 s on one shared H100.", "checks of the proposed structures with the learned potential PET-MAD and D3(BJ) (97 atoms): 35 s on 8 vCPUs (AMD EPYC).", "rev-vdW-DF2 single point of a molecule in the DFT code, with a search for lower electronic states (3 atoms): 18 s on 8 vCPUs (Intel Xeon).", "RPBE single point of a molecule in the DFT code, with a search for lower electronic states (3 atoms): 8 s on 8 vCPUs (AMD EPYC).", "HSE06-D3(BJ) single point of a molecule in the DFT code, with a search for lower electronic states (3 atoms): 22 s on 8 vCPUs (Intel Xeon).", "ωB97M-V single point of a molecule in the DFT code, with a search for lower electronic states (3 atoms): 57 s on 8 vCPUs (Intel Xeon).", "rev-vdW-DF2 single point, with a search for lower electronic states (97 atoms): 62 s on 16 vCPUs (AMD EPYC).", "RPBE single point, with a search for lower electronic states (97 atoms): 23 s on 16 vCPUs (AMD EPYC).", "HSE06-D3(BJ) single point, with a search for lower electronic states (97 atoms): 13 s on one H200.", "ωB97M-V single point, with a search for lower electronic states (97 atoms): 24 s on one H200.", "rev-vdW-DF2 single points on 3 structures in the DFT code, with a search for lower electronic states (97 atoms): 101 s on 16 vCPUs (AMD EPYC).", "RPBE single points on 3 structures in the DFT code, with a search for lower electronic states (97 atoms): 113 s on 16 vCPUs (Intel Xeon).", "HSE06-D3(BJ) single points on 3 structures in the DFT code, with a search for lower electronic states (97 atoms): 36 s on one H200.", "ωB97M-V single points on 3 structures in the DFT code, with a search for lower electronic states (97 atoms): 77 s on one H200.", "r²SCAN+rVV10 force constants by finite differences in the DFT code, 4 runs (94 to 97 atoms): 208 to 591 s each on 16 vCPUs (AMD EPYC, Intel Xeon).", "r²SCAN+rVV10 force constants by finite differences in the DFT code (3 atoms): 65 s on 8 vCPUs (AMD EPYC)."]}